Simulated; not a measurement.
{"formula": "CrSiO2", "space_group": "P2/c", "property": "orbital make-up of the electronic states", "method": {"name": "r²SCAN+U (U = 1 eV on Cr), with Löwdin's projections of the states", "program": "our DFT code", "known_error": "In our tests on eleven compounds of Cr to Ni, VASP's U, which acts on other orbitals than our DFT code's, gave the d states 1 to 9 points more of the valence edge, in one made the lowest empty state another band's, and moved the d states' centre up by up to 0.4 eV and the anion's p down by up to 0.6 in the five where those were compared, while another choice of orbitals often changes a share by 10 to 60% of itself."}, "notes": ["Our DFT code projects the states on free atoms' orbitals, made orthogonal by Löwdin's method, and our own script averages over energy, so counts and shares are approximate.", "A shell's centre is the mean energy of the middle 80% of its filled states, over all its element's atoms, and its marks are the means around their 10% and 90% points. Its count includes its share of the bonds, so a formally empty shell has one too.", "What a shell has below the lowest energy that is counted, as in the 2s bands of N, O and F, is left out, so its count can be short.", "Energies are from the Fermi level, and states are counted down to −12 eV. A shell may have gaps between its marks, so its centre is a mean and needn't be a level. Weight in a distant band can pull a mark far out, and the centre too.", "The U lowers the filled states of the shell that it acts on and raises the empty ones, so these figures depend on its size.", "Densities of states are of both spins, and are converged to about 5%, except beside narrow peaks and in dips. Those at the Fermi level are averaged over about 0.1 eV, so beside a steep edge they take in its tail.", "The rest of the states lies in shells that aren't named, such as most elements' outer s, or in no orbital, as between the atoms. Most metals' empty p shells aren't projected on, so their neighbours' counts and shares take in part of that weight.", "The remaining notes are on the crystal's structure and ground state.", "r²SCAN+U can choose the wrong magnetic order, or give one to a crystal that really has none."], "caution": "The crystal's structure or ground state is in some doubt; see the notes after the results.", "structure": {"cell": {"a": 6.19, "b": 2.861, "c": 5.015, "beta": 105.98}, "sites": [["Cr", "2e", 0, 0.2321, 0.25], ["Si", "2f", 0.5, 0.6565, 0.25], ["O", "4g", 0.1807, 0.2725, 0.6424]], "relaxed_in": "r²SCAN+U (U = 1 eV on Cr)", "starting_structure": "a calculated one from the Alexandria database"}, "values": {"filled_shells": {"Cr 3d": {"electrons_per_atom": 4.2, "centre_eV": -5.02, "lower_mark_eV": -8.8, "upper_mark_eV": -3.0}, "Si 3p": {"electrons_per_atom": 2.0, "centre_eV": -4.92, "lower_mark_eV": -9.7, "upper_mark_eV": -1.1}, "O 2p": {"electrons_per_atom": 5.0, "centre_eV": -7.17, "lower_mark_eV": -9.5, "upper_mark_eV": -4.2}}, "states_at_the_fermi_level_per_eV_per_atom": 0.16, "mean_states_per_eV_per_atom_in_ranges_from_the_fermi_level": {"−1.5 to 0 eV": 0.11, "−0.3 to 0 eV": 0.14, "0 to 0.3 eV": 0.17, "0 to 1.5 eV": 0.58}, "shares_at_the_fermi_level_percent": {"Si 3p": 38, "Cr 3d": 23, "O 2p": 8, "the rest": 32}, "states_at_the_fermi_level_per_eV_per_atom_of_its_element": {"Cr 3d": 0.15, "Si 3p": 0.24, "O 2p": 0.024}}, "ground_state": {"method": "r²SCAN+U", "program": "our DFT code", "energy_above_hull_meV_per_atom": 615, "magnetic_order": "antiferromagnetic"}, "notes_on_the_results": {"notes": ["Within 1.5 eV of the Fermi level the density of states, per eV and atom and averaged over about 0.1 eV, is highest (1.04) at +1.20 eV. Within 1.5 eV of the Fermi level it is lowest (0.082) at −0.50 eV.", "The remaining notes are on the crystal's structure and ground state.", "The crystal's relaxation began in space group R-3m with 4 atoms in the primitive cell, and didn't keep that symmetry.", "The lowest calculated mixture of competing phases rests on the fitted energy of Cr, with which that metal's compounds are usually off by 0.1 eV for each of its atoms, and seldom by over 0.3. Alloys and other metal-rich compounds of Cr are left out in r²SCAN+U, and one of them might lower the mixture.", "The electrons with a U may settle in several states, and this is the lowest that a search found in this cell.", "The crystal comes out as a metal with its U, which suits insulators: a U favours moments, and an order of charges or orbitals that would open a gap can be missed."]}, "run_times": {"this_property": ["Our DFT code, r²SCAN+U single point with density of states (16 atoms, 288 k-points, 1,848-point k-mesh for the density of states, spin-polarised): 1.8 min on 16 vCPUs (AMD EPYC)."]}}